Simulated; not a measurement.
{"fragment": "HCOOH", "formula": "CH2O2", "covered_by": "CO*, 6 in the cell, or 6.0 a nm²", "face": "Rh(111)", "about": "Part of a network of reactions for the thermal atomic layer deposition of Rh on itself. The slab was cut from the crystal at rev-vdW-DF2's lattice (a = 3.811 Å), and is 6.6 Å thick, with its lowest 50% of atoms held. In rev-vdW-DF2's tests of this slab with Cl, CO and an adatom, a finer k-mesh than the energies' moved an energy of adsorption by up to 0.01 eV (0.6%), a wider cell (where the site was the same) by 0.04 eV (2.1%), and more held layers by 0.06 eV (3.0%), where the percentages are of those energies' mean size. The clean slab has no moment in rev-vdW-DF2, but r²SCAN+rVV10 has a magnetic state that is 3 meV an atom lower, which isn't used.", "method": "Plane-wave PAW DFT in our DFT code. rev-vdW-DF2 made the structures and vibrations, from starts that learned potentials proposed, and r²SCAN+rVV10, optB88-vdW and RPBE are single points on those structures. optB88-vdW is close kin to rev-vdW-DF2, so their agreement shows little. RPBE has no dispersion, so it binds large fragments too weakly, to the slab and to each other. A star marks what is adsorbed. Energies are electronic, with no zero-point energy unless they say so. PET-MAD ran with D3 dispersion. The slab is Rh64, with its lowest 32 atoms held, in a cell of 1.01 nm² by 25 Å, with a dipole correction. Its k-mesh is 2×2 shifted for structures and 3×3 shifted for energies, which are extrapolated from a Gaussian smearing of 0.2 eV. Each energy had a search for lower electronic states. rev-vdW-DF2's also tested for a magnet, and the other methods have spin only where it found one. In a bond or a structure the slab's atoms are marked (s) and the layer's (l), and z is from the slab's highest atom under the layer alone. Atoms count as bonded within 1.22 times the sum of their covalent radii plus 0.1 Å, and hollows of different stacking aren't told apart. Wavenumbers are with the slab held still, so by the reduced mass the stretch of a bond to one of its atoms is too low, by up to about half where that atom is much the lighter. The layer is held still too, so the stretch of a heavy atom's bond to one of its light atoms can be several times too low. The layer's copies are spectators, and whatever the equation names is added to them. Every structure has that same count, which stay whole on the slab but are arranged anew, and its energy is taken against the layer alone, as its own search arranged it, which needn't be the lowest way. What is added can squeeze the spectators into the rest of a small cell, which can cost more than on a wide face at this coverage. Only a metal atom that is added, bare or in a complex, may bond to spectators, and not if one of its ligands is their like. Any other bond to one counts as another species, and so as another step. Whether such a layer would form, or last at a process's temperature, isn't tested here.", "the_layer_alone_in_rev-vdW-DF2": {"copies_by_their_bonds": {"C to 3 Rh": 6}}, "known_errors": ["Against 9 binding energies of H, O and small molecules on Ru, Rh and Ir, derived from measurements, the mean absolute error was 0.33 eV (29% of the mean size) in rev-vdW-DF2, 0.49 (43%) in r²SCAN+rVV10, 0.33 (29%) in optB88-vdW and 0.29 (25%) in RPBE. In rev-vdW-DF2, all of them were too strong. RPBE's error is mostly that of NH₃ and two alkanes, which it binds too weakly or not at all. In rev-vdW-DF2, 7 differences between them of over 0.2 eV (0.61 on average) were 25% off, and 100% had the right sign. So rev-vdW-DF2 missed our pass mark (0.2 eV and 25%, with differences under 50% off and 85% right in sign). Trends between faces are barely tested. No measured case had a halogen, a precursor or a large ligand, or was on Mo or a compound.", "That check is of clean faces. Among spectators only two values were checked, water's binding among O on Ru and CO's barrier to burning among O on Rh (with 0.44 of a layer, against the measured 0.5), and the mean absolute error was 0.18 eV (20% of the mean size) in rev-vdW-DF2, 0.33 (37%) in r²SCAN+rVV10, 0.18 (21%) in optB88-vdW and 0.27 (30%) in RPBE. These are too few for a pass.", "A lower arrangement may exist. A fragment that is no step's reactant has seldom had such a start.", "Of 161 random states and tops on covered faces, a search twice as long from another seed found one lower by over 0.1 eV for 29 (18%), by 1.12 eV at most, and only a higher one for 25. It found one for 1 of the 2 that had none.", "In 14 random cases with no spin in the narrower cells, VASP's r²SCAN+rVV10 gave the saddles' heights over their two ends within 0.008 eV of this program's on average (1.0% of their mean size), and 0.04 eV at worst."], "search": "The learned potential PET-MAD relaxed 72 starts, and then 32 changes to the lowest. Another learned potential relaxed the lowest again. DFT relaxed 5 of the proposed structures.", "reaction": "HCOOH(g) → HCOOH*", "its_energy_eV": {"covered": {"rev-vdW-DF2": -0.99, "r²SCAN+rVV10": -1.22, "optB88-vdW": -1.06, "RPBE": -0.21, "range": "1.01 eV, 116% of their mean size (0.23 eV without RPBE)", "signs": "agree"}}, "in_rev-vdW-DF2": {"bonded": "O to 1 Rh", "bonds_to_the_slab_Å": {"O1–Rh(s)": [2.14]}, "own_bonds_Å": {"O1–C2": 1.23, "C2–H3": 1.1, "C2–O4": 1.31, "O4–H5": 0.99}, "bader_charge_e": 0.12, "bader_charges_e": {"O1": -1.13, "C2": 1.56, "H3": 0.15, "O4": -1.06, "H5": 0.6}, "work_function_eV": {"the_layer_alone": 6.9, "with_it": 6.1}, "wavenumbers_cm-1": "39 50 98 148 153 190 658 700 1007 1170 1331 1347 1627 3030 3512", "to_the_nearest_spectators_Å": ["H3–O(l) 2.52", "C2–O(l) 3.01", "O1–C(l) 3.07"], "structure_Å": "O1 0.00 0.00 2.05; C2 0.61 0.36 3.06; H3 1.47 1.05 3.07; O4 0.25 -0.05 4.26; H5 -0.51 -0.67 4.16; Rh(s) 0.18 0.11 -0.08; O(l) 2.71 3.16 2.50; O(l) 2.96 -1.42 2.49; C(l) -2.56 -1.53 1.32"}, "notes": ["So that value says nothing of the layer's effect, and isn't given."], "run_times": ["a search for a fragment's layers with the learned potential PET-MAD (104 atoms): 1,546 s on 16 vCPUs (AMD EPYC).", "anneals by molecular dynamics, and relaxations with a learned potential, and not DFT (76 atoms): 81 s on one shared H100.", "relaxations with a learned potential, and not DFT, 2 runs (76 to 81 atoms): 2 s each on one shared H100.", "rev-vdW-DF2 relaxation of a slab in our DFT code, 9 runs (76 to 81 atoms): 43 to 265 s each on 16 vCPUs (AMD EPYC, Intel Xeon).", "rev-vdW-DF2 single point on a slab in our DFT code, with a search for lower electronic states, 3 runs (76 to 81 atoms): 25 to 836 s each on 16 vCPUs (AMD EPYC, Intel Xeon).", "a search for a fragment's poses with the learned potential PET-MAD (69 atoms): 564 s on 16 vCPUs (AMD EPYC).", "a search for a fragment's poses among spectators with the learned potential PET-MAD (81 atoms): 527 s on 16 vCPUs (Intel Xeon).", "r²SCAN+rVV10 single point on a slab in our DFT code, with a search for lower electronic states, 2 runs (76 to 81 atoms): 157 to 231 s each on 16 vCPUs (AMD EPYC).", "optB88-vdW single point on a slab in our DFT code, with a search for lower electronic states, 2 runs (76 to 81 atoms): 47 to 77 s each on 16 vCPUs (AMD EPYC).", "RPBE single point on a slab in our DFT code, with a search for lower electronic states, 2 runs (76 to 81 atoms): 51 to 59 s each on 16 vCPUs (AMD EPYC).", "rev-vdW-DF2 force constants of an adsorbate by finite differences in our DFT code (81 atoms): 967 s on 16 vCPUs (Intel Xeon)."]}